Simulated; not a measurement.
{"formula": "CsAgSe4", "space_group": "P2_12_12_1", "property": "refractive index and optical absorption", "method": {"name": "r²SCAN+rVV10 by independent particles, moved to HSE06's gap, without excitons, local fields, phonons or spin–orbit coupling", "program": "dft", "known_error": "In our tests on 54 crystals with direct gaps over 1.2 eV, it missed the refractive index measured below the gap by 3% on average, while Abbe numbers were about a quarter too high, and absorption near the edge was often only half the measured."}, "notes": ["Local fields, which are strong in a molecule or a molecular ion, would lower the index most along its bonds, and can halve the birefringence.", "The onsets share the error of HSE06's gap. In our tests on 80 compounds of Cu or Ag, HSE06 missed the measured gap by 0.35 eV on average, and was usually too narrow.", "Coordinates of k are in the reciprocal axes of the conventional cell.", "The remaining notes are on the crystal's structure and ground state.", "r²SCAN+rVV10 puts Cu's and Ag's filled d levels too high, so such a compound's gap is typically 0.6 to 1.1 eV too narrow, and can close."], "values": {"refractive_index_at_long_wavelengths": 2.57, "electronic_permittivity": 6.61, "refractive_index_at_589_nm": 3.18, "refractive_index_at_589_nm_by_polarisation": {"along a": 3.46, "along b": 3.18, "along c": 2.86}, "birefringence_at_long_wavelengths": 0.381, "birefringence_at_589_nm": 0.595, "abbe_number": null, "onset_of_direct_absorption_at_1_per_μm_eV": 2.12, "onset_above_band_gap_eV": 0.06, "onset_of_direct_absorption_at_10_per_μm_eV": 2.27, "direct_absorption_at_589_nm_per_μm": 0, "efficiency_of_an_ideal_solar_cell_0.5_μm_thick_by_direct_absorption_percent": 19.5}, "structure": {"cell": {"a": 5.807, "b": 9.018, "c": 13.744}, "sites": [["Cs", "4a", 0.1573, 0.0571, 0.3334], ["Ag", "4a", 0.0478, 0.1276, 0.0592], ["Se", "4a", 0.1012, 0.5758, 0.9254], ["Se", "4a", 0.1276, 0.6891, 0.612], ["Se", "4a", 0.1431, 0.3617, 0.8242], ["Se", "4a", 0.21, 0.862, 0.0968]], "relaxed_in": "r²SCAN+rVV10", "starting_structure": "a measured one from the Crystallography Open Database"}, "ground_state": {"method": "r²SCAN+rVV10", "program": "dft", "energy_above_hull_meV_per_atom": 0, "magnetic_order": "none"}, "notes_on_the_results": {"notes": ["Every transition is moved up by 0.61 eV, which makes the least direct gap 2.11 eV, as in HSE06. The band gap in HSE06 is 2.06 eV, and without phonons nothing is absorbed between the two.", "The transition across r²SCAN+rVV10's least direct gap, at a point near k = (0.45, 0, 0), is weak: its Kane energy 2|p|²/m is 0.16 eV, as a mean over polarisations (0.05 along a, 0.00 along b and 0.43 along c). That is summed over the 2 transitions within about 0.03 eV of the lowest. The first transition at that point whose mean Kane energy is 1 eV or more lies 1.09 eV higher.", "The polarisations' onsets lie close together: their spread, from where one reaches 1 per μm to where all do, is 0.05 eV.", "Up to 9 eV, the mean ε₂, smoothed by 0.1 eV, has peaks of 7.6 at 3.4 eV and 6.2 at 7.9 eV.", "The mean index rises by 0.3774 from 656 to 486 nm, for an Abbe number of 5.8, which doesn't count, since the crystal absorbs at or near those wavelengths.", "Sunlight (AM1.5G) offers 13.2 mA/cm² above the band gap of 2.06 eV, of which a film 500 nm thick on a mirror, with no reflection at its front, absorbs 12.0. With only the radiative loss of a perfect absorber with that gap, a film's efficiency would be 19.5%."]}, "run_times": {"this_property": ["HSE06 single point with band energies (24 atoms, 16 k-points, bands at 6 k-points): 90 s on 32 vCPUs (AMD EPYC).", "r²SCAN+rVV10 single point with independent-particle optics (24 atoms, 30 k-points, 310 bands, k·p interpolation between the k-points): 4.5 min on 4 vCPUs (AMD EPYC).", "r²SCAN+rVV10 single point with independent-particle optics (24 atoms, 30 k-points, 1 k-point for the optics, 45 empty bands): 61 s on 16 vCPUs (AMD EPYC).", "Together these used 82 vCPU-minutes."]}}